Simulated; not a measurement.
{"material": "amorphous La₂Hf₂O₇", "defect": "holes trapped by the film itself, singly and as a closed-shell pair", "method": "These results are calculated by density functional theory, in the hybrid HSE06 unless a key names another functional. The film is modelled by 6 periodic cells, with no surface, which were chosen from 8 for a low energy and a wide gap. First the learned potential PET-MAD-S 1.6 quenched them from the melt at about 80 K/ps, with springs to keep hot anions from pairing. r²SCAN then aged each by keeping whichever of over 100 local disturbances lowered it, and r²SCAN+rVV10 relaxed it to zero stress. Plain r²SCAN then relaxed its atoms once more. Each site is one cell, with the deepest trap that was found in it at each charge. A pair can lie elsewhere than a single carrier, or switch several bonds, so U needn't be one trap's. Our plane-wave PAW DFT code relaxed each charge at fixed volume and spin, first in r²SCAN (500 eV) from distorted starts and from the neighbouring charges' structures, and then in HSE06 (450 eV) from the best of those, at Γ. Spin–orbit coupling and zero-point motion are left out. Charged cells have Kumagai and Oba's correction, and vertical levels that of Gake et al., both in our own code, with the film's dielectric constants from perturbation theory in r²SCAN, at Γ in one to three of its cells.", "known_error": "In our tests, mostly on vacancies, H and main-group guests in oxides and nitrides, a site's thermodynamic level in HSE06 moved by 0.05 eV in VASP at the same structures (root mean square), by 0.2 in a cell four times as large, and by 0.2 with 60% more starts, which moved a mean of six sites by 0.1. Most hardly moved, and a few by 1 eV or more. Those starts moved HSE06's vertical levels by 0.4 eV, and formation energies in both HSE06 and r²SCAN by 0.2, apart from two sites in Si₃N₄. Where we compared them, HSE06's gaps of such cells lay from about 1.5 eV under measured ones (SiO₂ and AlN) to about 1 over (Nb₂O₅), so whether a level near an edge is in a real film's gap isn't settled.", "check_against_measurements": "In HSE06, eleven vertical levels in amorphous oxides were 0.9 eV from measured absorption, photoemission and detrapping energies (root mean square), which misses our bar of 0.6, though an absorption also has the attraction that these leave out. The error in a change was 1.2 eV, against 2.1 for predicting none. HSE06's thermodynamic levels in two silicate glasses failed against redox potentials in melts: under 80% of pairs were in order, and changes were worse than predicting none. A melt compensates each charge and these cells don't, and the errors follow the defect's charge, by about 1 eV for each unit.", "definitions": "A level is the Fermi level at which two relaxed charges are equal in energy, whatever barrier lies between them. A vertical level keeps the atoms of its first charge, and has no attraction between electron and hole. Each method's edges are its own highest filled and lowest empty levels of the same cell with nothing added. They can be tail states, and they and the film's own traps can lie on the miscoordinated atoms that a fast quench leaves. U is the level at which a charge gains an electron less that at which it loses one. A carrier counts as spread if under about half of it lies in a sphere of 15 atoms' volume. So small a cell can't hold a shallow, hydrogen-like state. A state with no unpaired electron is spin-restricted. Each method has its own state of each charge, which is the lowest that it found, except that one with a spread carrier has to be 0.7 eV lower to count. Charges that weren't tried can be lower, as the film itself can trap further carriers. A bond is any contact within 0.45 Å of the covalent radii's sum that no third atom bridges at over 80°. An atom's spin or share is that in its Voronoi cell.", "charges_tried": ["+2", "+1", "0"], "site": "2 of 6", "the_host_cells_atoms_by_number_of_bonds_in_r2scan": {"Hf": {"5": 1, "6": 17, "7": 2}, "La": {"6": 1, "7": 10, "8": 9}, "O": {"3": 13, "4": 55, "5": 2}}, "structure_before_relaxing_made_from_the_r2scan_host": {"lattice_angstrom": [[11.857, -0.414, -0.099], [-0.416, 11.596, -0.217], [-0.102, -0.222, 11.508]], "positions_angstrom": {"Hf1": [1.47, 8.93, 4.31], "Hf2": [7.55, 11.41, 9.26], "Hf3": [2.29, 0.39, 5.08], "Hf4": [8.25, 9.56, 6.83], "Hf5": [4.91, 8.23, 5.99], "Hf6": [11.11, 3.63, 7.07], "Hf7": [2.68, 2.45, 7.59], "Hf8": [8.72, 3.78, 10.34], "Hf9": [5.84, 8.78, 2.05], "Hf10": [3.91, 6.33, 3.32], "Hf11": [2.47, 0.66, 10.66], "Hf12": [2.04, 5.89, 6.21], "Hf13": [1.35, 3.38, 4.1], "Hf14": [3.97, 5.89, 11.33], "Hf15": [1.48, 6.65, 9.42], "Hf16": [10.89, 9.5, 9.53], "Hf17": [10.26, 7.0, 11.41], "Hf18": [7.69, -0.51, 4.3], "Hf19": [4.22, 3.43, 1.7], "Hf20": [9.77, 8.72, 3.21], "La21": [5.21, -0.06, 6.84], "La22": [10.74, 7.18, 7.08], "La23": [10.96, 1.38, 10.07], "La24": [7.7, 6.03, 5.31], "La25": [7.95, 2.4, 7.23], "La26": [4.32, 0.1, 2.28], "La27": [1.73, 8.95, 0.97], "La28": [7.31, 5.66, 1.47], "La29": [10.96, 5.64, 3.89], "La30": [11.07, 0.12, 6.3], "La31": [4.85, 9.31, 10.22], "La32": [5.19, 2.8, 4.82], "La33": [0.51, 0.69, 2.02], "La34": [8.5, 10.74, 0.86], "La35": [9.25, 2.46, 13.62], "La36": [2.11, 9.68, 7.72], "La37": [7.42, 7.18, 9.24], "La38": [0.96, 4.46, 0.63], "La39": [5.74, 2.06, 10.44], "La40": [5.1, 4.9, 7.87], "O41": [9.47, 7.31, 1.72], "O42": [0.18, 6.56, 11.34], "O43": [2.83, 4.45, 7.37], "O44": [2.36, 5.15, 4.14], "O45": [7.68, 3.36, 12.08], "O46": [3.18, 9.29, 5.47], "O47": [6.01, 6.85, 7.01], "O48": [8.44, 7.58, 7.09], "O49": [0.46, 4.56, 5.57], "O50": [6.06, 12.42, 8.31], "O51": [9.37, 10.76, 10.06], "O52": [0.77, 7.41, 5.57], "O53": [10.29, 9.56, 7.52], "O54": [0.75, -0.14, 9.64], "O55": [4.74, 2.51, 7.17], "O56": [2.75, 0.4, 7.08], "O57": [2.85, 7.63, 10.77], "O58": [10.05, 2.2, 6.11], "O59": [8.96, -0.02, 7.62], "O60": [8.43, 0.64, 2.88], "O61": [0.64, 10.4, 5.58], "O62": [9.88, 5.11, 6.14], "O63": [6.47, 9.71, 5.75], "O64": [8.68, 4.9, 3.2], "O65": [0.57, 1.38, 4.38], "O66": [9.73, 7.69, 9.58], "O67": [5.12, 4.34, 0.11], "O68": [0.5, 8.48, 9.04], "O69": [8.51, 1.71, 10.03], "O70": [-0.65, 9.48, 0.07], "O71": [7.18, 9.48, 8.64], "O72": [-0.2, 3.97, 2.82], "O73": [-0.09, 8.36, 3.09], "O74": [9.03, 10.28, 4.98], "O75": [2.38, 5.06, 10.33], "O76": [3.85, 6.52, 5.47], "O77": [6.32, 11.29, 10.86], "O78": [8.59, 5.75, 10.93], "O79": [9.68, 7.43, 4.75], "O80": [12.14, 5.31, 7.94], "O81": [10.36, 10.38, 2.35], "O82": [3.57, -0.82, 9.81], "O83": [5.65, 10.54, 3.06], "O84": [0.52, 2.46, 7.78], "O85": [4.5, 9.31, 7.7], "O86": [6.87, 8.73, 0.28], "O87": [2.62, 2.49, 5.44], "O88": [9.87, 3.48, 8.65], "O89": [2.58, 7.15, 7.83], "O90": [4.27, 9.59, 1.01], "O91": [10.33, 0.79, 12.39], "O92": [1.82, 11.26, 0.56], "O93": [6.94, 0.99, 5.46], "O94": [1.8, 10.71, 3.19], "O95": [10.45, 3.43, 11.41], "O96": [7.0, 3.92, 9.13], "O97": [7.82, 9.27, 2.79], "O98": [5.08, 6.91, 1.48], "O99": [4.06, 1.74, 0.41], "O100": [5.15, 4.68, 3.15], "O101": [6.73, 4.14, 6.11], "O102": [5.57, 7.63, 3.92], "O103": [2.45, 2.71, 2.51], "O104": [5.44, 2.16, 2.59], "O105": [2.64, 7.91, 2.95], "O106": [3.31, 2.07, 9.43], "O107": [3.05, 5.3, 1.53], "O108": [5.27, 6.45, 9.89], "O109": [12.99, 1.82, -0.18], "O110": [3.8, 12.15, 4.46]}}, "gap_in_hse06_ev": 5.18, "gap_in_r2scan_ev": 4.05, "levels": [{"charges": "+2/+1", "above_valence_edge_in_hse06_ev": 1.49, "below_conduction_edge_in_hse06_ev": 3.7, "above_valence_edge_in_r2scan_ev": 0.52}, {"charges": "+1/0", "above_valence_edge_in_hse06_ev": 0.62, "below_conduction_edge_in_hse06_ev": 4.57, "above_valence_edge_in_r2scan_ev": 0.05}, {"charges": "+2/0", "above_valence_edge_in_hse06_ev": 1.05, "below_conduction_edge_in_hse06_ev": 4.13, "above_valence_edge_in_r2scan_ev": 0.29}], "vertical_levels": [{"from_charge": "+1", "to_charge": "0", "above_valence_edge_in_hse06_ev": 2.2, "below_conduction_edge_in_hse06_ev": 2.99}], "u_by_charge_in_hse06_ev": {"+1": -0.87}, "gained_by_the_glass_itself_in_hse06_ev": 0.18, "gained_by_the_glass_itself_in_r2scan_ev": 0.08, "states_in_hse06": [{"charge": "+2", "unpaired_electrons": 0, "carriers": "bound", "lowest_of_the_charges_tried_at_fermi_levels": "below 1.05 eV", "correction_included_in_hse06_ev": 0.27, "new_bonds_between_anions": ["O55–O106 at 1.47 Å"], "trapped_pairs": [{"what": "two holes, in a new bond", "mainly_on": [{"atom": "O55", "bonds": "O at 1.47, Hf at 2.24, La at 2.55, La at 2.70, La at 2.79 Å"}, {"atom": "O106", "bonds": "O at 1.47, Hf at 2.11, La at 2.59 Å"}]}], "unpaired_electrons_tried_in_either_method": [0], "starts": {"HSE06": 2, "r²SCAN": 37}, "largest_force_ev_per_angstrom": 0.031, "relaxed_positions_of_atoms_that_moved_over_0.15_angstrom": {"Hf1": [1.14, 9.01, 4.32], "Hf2": [7.65, 11.36, 8.98], "Hf4": [7.52, 9.04, 6.75], "Hf5": [4.5, 8.39, 5.75], "Hf6": [11.14, 3.52, 7.16], "Hf7": [2.55, 2.59, 7.54], "Hf8": [8.88, 3.84, 10.44], "Hf9": [5.8, 8.62, 1.97], "Hf10": [3.62, 6.35, 3.22], "Hf11": [2.44, 0.61, 10.92], "Hf12": [1.9, 5.89, 6.14], "Hf13": [1.34, 3.22, 4.02], "Hf17": [10.39, 7.21, 11.78], "Hf18": [7.62, -0.37, 4.49], "Hf20": [9.36, 8.32, 3.25], "La21": [5.22, 0.05, 6.98], "La25": [7.99, 2.63, 7.3], "La27": [2.0, 8.89, 0.84], "La28": [7.18, 5.34, 1.67], "La29": [10.88, 5.3, 3.99], "La30": [10.72, -0.42, 6.02], "La31": [4.85, 9.36, 10.07], "La33": [0.14, -0.19, 2.23], "La34": [8.12, 10.85, 0.75], "La35": [9.45, 2.27, 13.61], "La36": [1.96, 9.87, 7.78], "La37": [7.56, 7.11, 9.68], "La38": [0.89, 4.6, 0.53], "La39": [6.07, 2.1, 10.54], "La40": [5.03, 5.19, 7.77], "O41": [10.42, 6.83, 2.22], "O43": [2.92, 4.52, 7.2], "O44": [2.16, 5.14, 4.07], "O45": [7.78, 3.09, 12.05], "O46": [2.76, 9.41, 5.48], "O47": [6.1, 7.38, 6.5], "O48": [8.4, 7.31, 7.36], "O49": [0.46, 4.31, 5.61], "O50": [6.18, 12.6, 8.26], "O52": [0.55, 7.35, 5.44], "O53": [10.42, 9.48, 7.56], "O54": [0.81, -0.18, 9.82], "O55": [4.79, 2.67, 7.51], "O56": [2.85, 0.56, 7.19], "O57": [2.96, 7.64, 10.6], "O58": [10.14, 1.82, 6.66], "O59": [8.5, -0.55, 7.21], "O60": [9.05, 0.4, 3.36], "O61": [0.6, 10.6, 5.81], "O62": [9.72, 4.73, 6.19], "O63": [6.0, 9.89, 5.52], "O64": [8.61, 4.55, 3.28], "O65": [0.6, 1.25, 4.31], "O66": [9.73, 7.83, 9.95], "O67": [5.27, 4.4, 0.16], "O69": [8.68, 1.7, 9.76], "O70": [-0.19, 9.56, 0.16], "O71": [6.98, 9.35, 8.68], "O73": [-0.69, 9.71, 3.66], "O74": [8.54, 9.67, 4.8], "O76": [3.73, 6.51, 5.38], "O77": [6.41, 11.3, 10.64], "O78": [8.76, 5.74, 11.32], "O79": [9.64, 7.12, 4.84], "O80": [12.23, 5.33, 7.76], "O81": [9.44, 9.14, 1.38], "O82": [3.62, -0.62, 9.85], "O83": [6.32, 10.57, 2.6], "O84": [0.69, 2.64, 8.15], "O85": [4.32, 9.47, 7.59], "O86": [6.77, 8.73, 0.15], "O88": [10.1, 3.72, 8.86], "O91": [10.41, 0.47, 12.47], "O92": [1.84, 11.37, 0.77], "O93": [6.88, 1.24, 5.45], "O95": [10.48, 3.18, 11.55], "O96": [7.23, 4.12, 9.2], "O97": [7.45, 7.52, 2.86], "O98": [4.84, 6.92, 1.4], "O99": [4.16, 1.8, 0.31], "O101": [6.5, 4.2, 6.16], "O102": [4.74, 8.11, 3.69], "O103": [2.74, 2.57, 2.73], "O105": [2.0, 7.77, 2.91], "O106": [4.2, 2.68, 8.85], "O107": [3.0, 5.19, 1.43], "O109": [13.25, 2.09, -0.46]}}, {"charge": "+1", "unpaired_electrons": 1, "carriers": "bound", "correction_included_in_hse06_ev": 0.07, "atoms_with_most_spin": [{"atom": "O55", "spin": 0.74, "bonds": "Hf at 2.22, La at 2.68, La at 2.70, La at 2.71, La at 3.14 Å"}, {"atom": "O106", "spin": 0.17, "bonds": "Hf at 2.01, Hf at 2.17, La at 2.55 Å"}], "other_minima": [{"uncorrected_energy_over_this_in_hse06_ev": 0.09, "unpaired_electrons": 1}, {"uncorrected_energy_over_this_in_hse06_ev": 0.21, "unpaired_electrons": 1}], "unpaired_electrons_tried_in_either_method": [1], "starts": {"HSE06": 6, "r²SCAN": 21}, "largest_force_ev_per_angstrom": 0.02, "relaxed_positions_of_atoms_that_moved_over_0.15_angstrom": {"Hf1": [1.13, 9.02, 4.28], "Hf2": [7.63, 11.39, 8.98], "Hf4": [7.53, 9.06, 6.74], "Hf5": [4.51, 8.43, 5.7], "Hf6": [11.15, 3.5, 7.19], "Hf8": [8.84, 3.81, 10.44], "Hf9": [5.81, 8.62, 1.95], "Hf10": [3.61, 6.36, 3.21], "Hf12": [1.89, 5.88, 6.17], "Hf13": [1.34, 3.22, 4.07], "Hf17": [10.37, 7.22, 11.76], "Hf18": [7.63, -0.34, 4.46], "Hf20": [9.38, 8.35, 3.22], "La21": [5.22, 0.08, 6.94], "La25": [7.96, 2.69, 7.29], "La27": [2.0, 9.0, 0.78], "La28": [7.16, 5.34, 1.66], "La29": [10.88, 5.32, 3.99], "La30": [10.73, -0.41, 6.02], "La31": [4.85, 9.32, 10.06], "La33": [0.22, -0.09, 2.17], "La34": [8.12, 10.87, 0.72], "La35": [9.42, 2.3, 13.6], "La36": [1.97, 9.83, 7.76], "La37": [7.56, 7.1, 9.66], "La38": [0.87, 4.59, 0.58], "La39": [5.89, 2.15, 10.41], "La40": [4.96, 5.4, 7.65], "O41": [10.43, 6.83, 2.2], "O43": [2.91, 4.49, 7.24], "O44": [2.17, 5.15, 4.11], "O45": [7.74, 3.1, 12.04], "O46": [2.75, 9.39, 5.44], "O47": [6.09, 7.4, 6.49], "O48": [8.39, 7.31, 7.34], "O49": [0.44, 4.33, 5.62], "O50": [6.17, 12.62, 8.22], "O52": [0.57, 7.36, 5.44], "O54": [0.79, -0.13, 9.79], "O55": [4.82, 2.7, 7.44], "O56": [2.86, 0.49, 7.15], "O57": [2.94, 7.61, 10.62], "O58": [10.13, 1.84, 6.66], "O59": [8.51, -0.54, 7.2], "O60": [9.03, 0.45, 3.32], "O61": [0.58, 10.58, 5.77], "O62": [9.72, 4.74, 6.17], "O63": [6.02, 9.9, 5.49], "O64": [8.61, 4.58, 3.27], "O65": [0.59, 1.25, 4.3], "O66": [9.72, 7.83, 9.92], "O69": [8.68, 1.71, 9.74], "O70": [-0.22, 9.58, 0.14], "O71": [6.99, 9.35, 8.66], "O73": [-0.68, 9.73, 3.55], "O74": [8.57, 9.71, 4.77], "O77": [6.38, 11.31, 10.6], "O78": [8.74, 5.74, 11.31], "O79": [9.66, 7.16, 4.83], "O80": [12.22, 5.34, 7.76], "O81": [9.38, 9.1, 1.32], "O82": [3.48, -0.89, 9.97], "O83": [6.33, 10.56, 2.58], "O84": [0.69, 2.65, 8.17], "O85": [4.32, 9.49, 7.55], "O86": [6.77, 8.71, 0.13], "O88": [10.06, 3.76, 8.84], "O91": [10.38, 0.48, 12.45], "O92": [1.87, 11.45, 0.74], "O93": [6.9, 1.26, 5.44], "O95": [10.46, 3.21, 11.56], "O96": [7.2, 4.12, 9.21], "O97": [7.45, 7.52, 2.87], "O98": [4.89, 6.89, 1.39], "O100": [5.04, 4.79, 3.17], "O101": [6.45, 4.27, 6.16], "O102": [4.73, 8.1, 3.67], "O103": [2.75, 2.6, 2.78], "O104": [5.56, 2.24, 2.64], "O105": [2.0, 7.79, 2.87], "O106": [3.57, 2.0, 9.39], "O108": [5.25, 6.46, 9.74], "O109": [13.17, 2.05, -0.3]}}, {"charge": "0", "unpaired_electrons": 0, "lowest_of_the_charges_tried_at_fermi_levels": "above 1.05 eV", "other_minima": [{"uncorrected_energy_over_this_in_hse06_ev": 0.12, "unpaired_electrons": 0}], "unpaired_electrons_tried_in_either_method": [0], "starts": {"HSE06": 2, "r²SCAN": 7}, "largest_force_ev_per_angstrom": 0.046, "relaxed_positions_of_atoms_that_moved_over_0.15_angstrom": {"Hf5": [4.77, 8.29, 5.97], "Hf11": [2.39, 0.64, 10.81], "Hf17": [10.36, 6.84, 11.3], "Hf18": [7.78, -0.21, 4.4], "Hf20": [9.59, 8.31, 2.98], "La23": [10.94, 1.32, 10.22], "La25": [7.96, 2.58, 7.18], "La29": [10.89, 5.42, 4.04], "La33": [0.11, -0.08, 2.31], "La34": [8.01, 11.17, 0.82], "La35": [9.44, 2.55, 13.58], "La39": [5.58, 2.08, 10.25], "O41": [10.04, 6.8, 1.74], "O42": [0.26, 6.44, 11.13], "O50": [6.16, 12.56, 8.2], "O52": [0.69, 7.35, 5.45], "O60": [8.58, 0.94, 3.06], "O64": [8.69, 4.8, 3.34], "O69": [8.51, 1.63, 10.24], "O73": [-0.22, 9.17, 3.05], "O74": [8.95, 10.42, 5.01], "O77": [6.08, 11.35, 10.65], "O81": [9.39, 10.08, 2.18], "O82": [3.41, -0.96, 10.02], "O83": [6.26, 10.6, 2.7], "O85": [4.43, 9.45, 7.7], "O86": [6.88, 8.93, 0.29], "O91": [10.45, 0.67, 12.52], "O92": [1.66, 11.31, 0.73], "O93": [6.91, 1.19, 5.49], "O94": [1.95, 10.71, 3.26], "O97": [7.6, 7.7, 2.86], "O102": [5.1, 7.93, 3.9], "O105": [2.31, 7.77, 2.91], "O106": [3.32, 1.9, 9.44], "O109": [13.06, 1.99, -0.36]}}]}